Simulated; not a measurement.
{"formula": "CaLaCuTe3", "space_group": "Cmcm", "property": "electric field gradients and quadrupole couplings", "method": {"name": "r²SCAN+rVV10", "program": "dft", "known_error": "In our tests on 74 crystals, 83 quadrupole couplings of various elements lay typically 10% from the measured ones, and within 25% four times in five, though small ones can be far off."}, "notes": ["The gradients are for atoms at rest. Vzz is the tensor's principal value of largest size. A coupling is the size of eQVzz/h, for the isotope's tabulated quadrupole moment Q (Stone, IAEA, INDC(NDS)-0833, 2021). A site's number counts its element's sites in the structure's order.", "Spin–orbit coupling is left out, which can move the gradients at and beside Te. In our tests it moved some heavy elements' by next to nothing, and Bi's in Bi₂Se₃ by over half.", "The remaining notes are on the crystal's structure and ground state.", "r²SCAN+rVV10 puts Cu's and Ag's filled d levels too high, so such a compound's gap is typically 0.6 to 1.1 eV too narrow, and can close.", "With spin–orbit coupling a gap in r²SCAN+rVV10 is usually too narrow, so it needn't be nearer the real one than the gap without."], "values": {"sites": {"Ca": {"Vzz_1e21_V_per_m2": -1.45, "asymmetry": 0.06, "isotope": "43Ca", "quadrupole_coupling_size_MHz": 1.43, "highest_NQR_line_MHz": 0.306}, "La": {"Vzz_1e21_V_per_m2": 1.3, "asymmetry": 0.8, "isotope": "139La", "quadrupole_coupling_size_MHz": 6.49, "highest_NQR_line_MHz": 1.3}, "Cu": {"Vzz_1e21_V_per_m2": -0.78, "asymmetry": 0.49, "Vzz_axis": "along c", "isotope": "63Cu", "quadrupole_coupling_size_MHz": 4.12, "highest_NQR_line_MHz": 2.14}, "Te1": {"Vzz_1e21_V_per_m2": -14.7, "asymmetry": 0.7}, "Te2": {"Vzz_1e21_V_per_m2": 14.3, "asymmetry": 0.09}}}, "structure": {"cell": {"a": 4.329, "b": 14.123, "c": 11.857}, "sites": [["Ca", "4c", 0, 0.243, 0.25], ["La", "4a", 0, 0, 0], ["Cu", "4c", 0, 0.5274, 0.25], ["Te", "4c", 0, 0.9144, 0.25], ["Te", "8f", 0, 0.3509, 0.5824]], "relaxed_in": "r²SCAN+rVV10", "starting_structure": "a calculated one from the Open Quantum Materials Database"}, "ground_state": {"method": "r²SCAN+rVV10", "program": "dft", "energy_above_hull_meV_per_atom": 75, "magnetic_order": "none"}, "notes_on_the_results": {"notes": ["By Löwdin's projections, Cu's d orbitals hold 9.82 electrons, and dxy + dx²−y² − (dxz + dyz)/2 − dz² is +0.02, with z along the axis of Vzz. These counts move charge from anions to cations, so they compare only between sites with like neighbours, and to about 0.03 electron. A positive imbalance makes Vzz more positive, but uneven p orbitals, which aren't counted, often outweigh it."]}, "run_times": {"this_property": ["r²SCAN+rVV10 single point with electric field gradients (12 atoms, 108 k-points): 72 s on 4 vCPUs (Intel Xeon).", "r²SCAN+rVV10 single point (12 atoms, 108 k-points): 1.7 min on 4 vCPUs (Intel Xeon).", "Together these used 12 vCPU-minutes."]}}